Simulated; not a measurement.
{"formula": "Cu2PdSe3", "space_group": "C2/m", "property": "electric field gradients and quadrupole couplings", "method": {"name": "r²SCAN", "program": "dft", "known_error": "In our tests on 74 crystals, 83 quadrupole couplings of various elements lay typically 10% from the measured ones, and within 25% four times in five, though small ones can be far off."}, "notes": ["The gradients are for atoms at rest. Vzz is the tensor's principal value of largest size. A coupling is the size of eQVzz/h, for the isotope's tabulated quadrupole moment Q (Stone, IAEA, INDC(NDS)-0833, 2021). A site's number counts its element's sites in the structure's order."], "caution": "Some of these results are doubtful; see the notes after them.", "structure": {"cell": {"a": 18.727, "b": 3.796, "c": 6.545, "beta": 95.52}, "sites": [["Cu", "4i", 0.0402, 0, 0.1664], ["Cu", "4i", 0.29, 0, 0.569], ["Pd", "4i", 0.3455, 0, 0.9677], ["Se", "4i", 0.0888, 0, 0.8378], ["Se", "4i", 0.2461, 0, 0.2147], ["Se", "4i", 0.4169, 0, 0.641]], "relaxed_in": "r²SCAN", "starting_structure": "a calculated one from the Alexandria database"}, "values": {"sites": {"Cu1": {"Vzz_1e21_V_per_m2": 1.58, "asymmetry": 0.56, "Vzz_axis": "at 88° to its shortest bond (to Se)", "isotope": "63Cu", "quadrupole_coupling_size_MHz": 8.39, "highest_NQR_line_MHz": 4.41}, "Cu2": {"Vzz_1e21_V_per_m2": -2.2, "asymmetry": 0.19, "Vzz_axis": "towards a neighbouring Se", "isotope": "63Cu", "quadrupole_coupling_size_MHz": 11.7, "highest_NQR_line_MHz": 5.9}, "Pd": {"Vzz_1e21_V_per_m2": null}, "Se1": {"Vzz_1e21_V_per_m2": -21.1, "asymmetry": 0.07}, "Se2": {"Vzz_1e21_V_per_m2": 4.65, "asymmetry": 0.64}, "Se3": {"Vzz_1e21_V_per_m2": 13.4, "asymmetry": 0.49}}}, "ground_state": {"method": "r²SCAN", "program": "dft", "energy_above_hull_meV_per_atom": 72, "magnetic_order": "none"}, "notes_on_the_results": {"notes": ["In 10²¹ V/m², Vzz comes out as −1.43 (asymmetry 0.13) at Pd. That isn't given as a value, since it's what is left of large parts that cancel, on which our codes have disagreed.", "At Cu1, a coarser mesh of k-points changes the gradient by 5%.", "By Löwdin's projections, Cu1's d orbitals hold 9.67 electrons, and dxy + dx²−y² − (dxz + dyz)/2 − dz² is +0.02, with z along the axis of Vzz; Cu2's d orbitals hold 9.73 electrons, and dxy + dx²−y² − (dxz + dyz)/2 − dz² is +0.01, with z along the axis of Vzz. These counts move charge from anions to cations, so they compare only between sites with like neighbours, and to about 0.03 electron. A positive imbalance makes Vzz more positive, but uneven p orbitals, which aren't counted, often outweigh it.", "At Se1, Se2 and Se3, a coarser mesh of k-points may change the gradient by up to a quarter, or by 0.04 × 10²¹ V/m² where it is small."]}, "run_times": {"this_property": ["r²SCAN single point with electric field gradients, 2 runs (12 atoms): 33 s (392 k-points) and 59 s (864 k-points) on 16 vCPUs (Intel Xeon).", "r²SCAN single point (12 atoms, 392 k-points): 17 s on 16 vCPUs (AMD EPYC).", "Together these used 29 vCPU-minutes."]}}